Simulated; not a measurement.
{"formula": "La4FeSb2Se10", "space_group": "Pbcm", "property": "Mössbauer parameters", "of": {"nucleus": "121Sb"}, "method": {"name": "r²SCAN+rVV10", "program": "dft", "known_error": "In our tests its isomer shifts missed 16 measured ones by 0.5 mm/s on average, and its quadrupole couplings missed 83 measured ones of various elements, three of them Sb's, by 10% in the median."}, "notes": ["The parameters are for atoms at rest. Velocities are for the γ ray of 37.13 keV. The coupling is eQVzz, for the ground level's tabulated quadrupole moment Q of −543 mb (Stone, IAEA, INDC(NDS)-0833, 2021). A site's number counts its element's sites in the structure's order.", "The hyperfine field rests on the calculated magnetic order, leaves out its orbital and dipolar parts, and isn't given as a value. At Sb in Pd₂MnSb it was 15% too large (Phys. Rev. C 13, OSTI 7362589).", "The isomer shift is against InSb, from the density at the nucleus by a straight line that is fitted to the measured shifts of 16 sites. In our tests that line put InSb itself at +0.47 mm/s, and not at zero. How well it ranks similar crystals hasn't been tested.", "Spin–orbit coupling is left out, which can move the gradients at and beside Sb. In our tests it moved some heavy elements' by next to nothing, and Bi's in Bi₂Se₃ by over half.", "The gradients are those of the magnetic state, whose order, uneven filling of the orbitals or slight distortion can give a site a gradient or an asymmetry that the structure's symmetry forbids.", "The remaining notes are on the crystal's structure and ground state.", "Without a U, the gap in r²SCAN+rVV10 of a compound with moments on an open d shell can be several times too narrow.", "r²SCAN+rVV10 can choose the wrong magnetic order, or give one to a crystal that really has none."], "caution": "The crystal's structure or ground state is in some doubt; see the notes after the results.", "structure": {"cell": {"a": 15.621, "b": 7.931, "c": 13.853}, "sites": [["La", "4c", 0.1245, 0.25, 0], ["La", "4c", 0.6253, 0.25, 0], ["La", "4d", 0.1891, 0.6245, 0.25], ["La", "4d", 0.4348, 0.3699, 0.25], ["Fe", "4c", 0.3777, 0.25, 0], ["Sb", "4d", 0.0343, 0.9519, 0.25], ["Sb", "4d", 0.2841, 0.048, 0.25], ["Se", "4d", 0.1258, 0.2404, 0.25], ["Se", "4d", 0.3745, 0.7575, 0.25], ["Se", "8e", 0.045, 0.5806, 0.1016], ["Se", "8e", 0.2065, 0.5874, 0.602], ["Se", "8e", 0.2895, 0.077, 0.6023], ["Se", "8e", 0.4642, 0.0814, 0.1055]], "relaxed_in": "r²SCAN+rVV10", "starting_structure": "a measured one from the Crystallography Open Database"}, "values": {"sites": {"Sb1": {"isomer_shift_mm_per_s": -4.43, "quadrupole_coupling_mm_per_s": 9.72, "Vzz_1e21_V_per_m2": -22.2, "asymmetry": 0.64, "Vzz_axis": "at 53° to its shortest bond (to Se)", "contact_hyperfine_field_T": null}, "Sb2": {"isomer_shift_mm_per_s": -4.22, "quadrupole_coupling_mm_per_s": 9.63, "Vzz_1e21_V_per_m2": -22.0, "asymmetry": 0.49, "Vzz_axis": "at 52° to its shortest bond (to Se)", "contact_hyperfine_field_T": null}}, "mean_isomer_shift_mm_per_s": -4.32}, "ground_state": {"method": "r²SCAN+rVV10", "program": "dft", "energy_above_hull_meV_per_atom": 5, "magnetic_order": "antiferromagnetic"}, "notes_on_the_results": {"notes": ["At Sb1 the calculation gives a contact hyperfine field of size 1.0 T.", "At Sb2 the calculation gives a contact hyperfine field of size 4.2 T.", "By Löwdin's projections, Sb1's valence shell holds 1.78 s and 2.55 p electrons, of which the p orbital along the axis of Vzz holds 0.99 electrons, and the two across it 0.78 each on average; Sb2's valence shell holds 1.77 s and 2.56 p electrons, of which the p orbital along the axis of Vzz holds 0.99 electrons, and the two across it 0.78 each on average. These counts move charge from anions to cations, so they compare only between sites with like neighbours, and to about 0.03 electron. In our tests such counts followed large changes of a gradient, but not always those of about 10%. In a few test crystals an s electron was worth about −19 mm/s of shift, and a p electron +1.", "The remaining notes are on the crystal's structure and ground state.", "The ground state's band edges weren't searched for again with spin–orbit coupling, so its gap with that may be too wide."]}, "run_times": {"this_property": ["r²SCAN+rVV10 single point with electric field gradients (68 atoms, 24 k-points, spin-polarised): 28 min on 16 vCPUs (AMD EPYC).", "r²SCAN+rVV10 single point (68 atoms, 24 k-points, spin-polarised): 28 min on 16 vCPUs (AMD EPYC).", "Together these used 15 vCPU-hours."]}}